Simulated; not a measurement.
{"formula": "HfCrB4", "space_group": "Pbam", "property": "plasma frequency and Fermi velocity", "method": {"name": "r²SCAN", "program": "The DFT code and BoltzTraP2 26.3.1", "known_error": "In our tests on 28 metals, its plasma frequencies missed the measured ones by 13% in the median and were mostly too high, most of all in the magnets Fe and FeSn, at 1.7 and 2.6 times the measured."}, "notes": ["BoltzTraP2 interpolated the bands from 1123 irreducible k-points. The sums over the Fermi surface are at 300 K, without spin–orbit coupling. The plasma frequency is Drude's, unscreened. All electrons are taken to have one mean free path λ, which isn't calculated. Correlations that make electrons heavier are left out.", "These are the figures of the magnetic order that is given, and can change much with that order.", "The remaining notes are on the crystal's structure and ground state.", "r²SCAN puts the magnetic metals Cr, Fe and Co too low in energy beside many of their compounds, so one that has been made can seem unstable, most of all where that element is among its competing phases.", "r²SCAN can give a metal moments that are too large, or that the real one lacks, and can choose the wrong order."], "caution": "The crystal's structure or ground state is in some doubt; see the notes after the results.", "values": {"plasma_frequency_eV": 3.53, "rms_fermi_velocity_1e5_m_per_s": 3.92, "resistivity_times_mean_free_path_1e-16_ohm_m2": 16.9, "lowest_plasma_frequency_eV": 3.28, "highest_plasma_frequency_eV": 3.88, "resistivity_times_mean_free_path_along_best_axis_1e-16_ohm_m2": 14.0, "resistivity_times_mean_free_path_along_worst_axis_1e-16_ohm_m2": 19.9, "spin_polarisation_of_current_percent": -5}, "structure": {"cell": {"a": 5.801, "b": 11.215, "c": 3.278}, "sites": [["Hf", "4g", 0.128, 0.1496, 0], ["Cr", "4g", 0.1324, 0.4123, 0], ["B", "4h", 0.0235, 0.6941, 0.5], ["B", "4h", 0.1157, 0.548, 0.5], ["B", "4h", 0.1325, 0.968, 0.5], ["B", "4h", 0.2086, 0.813, 0.5]], "relaxed_in": "r²SCAN", "starting_structure": "a calculated one from the Alexandria database"}, "ground_state": {"method": "r²SCAN", "program": "dft", "energy_above_hull_meV_per_atom": 24, "magnetic_order": "ferromagnetic", "kind_of_order_is_decided_in_this_method": false}, "notes_on_the_results": {"notes": ["The plasma frequency is 3.88 eV along c, 3.39 along a and 3.28 along b, with a root mean square of 3.53.", "The resistivity times λ is 14.0 × 10⁻¹⁶ Ω m² along c, 18.0 along a and 19.9 along b, with a harmonic mean of 16.9.", "The mean plasma frequency is 2.43 eV for the majority spin and 2.55 eV for the minority spin, which add in squares. In these sums the two spins have 0.17 and 0.10 states per eV and atom, with root-mean-square velocities of 3.41 and 4.66 × 10⁵ m/s. With one relaxation time, the current's spin polarisation is 5%, in favour of the minority spin.", "The remaining notes are on the crystal's structure and ground state.", "The magnetic order is undecided, since the lowest states are too close to rank with confidence."]}, "run_times": {"this_property": ["r²SCAN single point with band energies, 8 runs (24 atoms, 512 k-points, spin-polarised): from 49 s (bands at 78 k-points) to 2.5 min (bands at 320 k-points) on 16 vCPUs (Intel Xeon), summing to 12 min.", "BoltzTraP2, band interpolation and Boltzmann transport, 4 runs (24 atoms): from 5 s (13 bands, 78 irreducible k-points) to 19 s (15 bands, 1,123 irreducible k-points) on 4 vCPUs (AMD EPYC), summing to 35 s.", "Together these used 3.2 vCPU-hours."]}}